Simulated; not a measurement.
{"formula": "BaGd2Te4", "space_group": "Pnma", "property": "band gap", "method": {"name": "HSE06, without phonons or spin–orbit coupling, but for the values that name the coupling", "program": "dft", "known_error": "In our tests on 150 semiconductors to which it gave 1 to 4 eV, HSE06 missed the measured gap by 0.3 eV on average, and was up to about 1 eV too narrow in ionic ones."}, "notes": ["That is with the moments along c, and is only an estimate, since a magnet's band edges may be other states in the two methods.", "The remaining notes are on the crystal's structure and ground state.", "r²SCAN+rVV10 can choose the wrong magnetic order, or give one to a crystal that really has none."], "caution": "The crystal's structure or ground state is in some doubt; see the notes after the results.", "structure": {"cell": {"a": 13.74, "b": 4.492, "c": 16.298}, "sites": [["Ba", "4c", 0.2396, 0.25, 0.1683], ["Gd", "4c", 0.0616, 0.25, 0.3908], ["Gd", "4c", 0.081, 0.25, 0.9031], ["Te", "4c", 0.0901, 0.25, 0.5777], ["Te", "4c", 0.2944, 0.25, 0.8355], ["Te", "4c", 0.3708, 0.25, 0.5288], ["Te", "4c", 0.4742, 0.25, 0.2838]], "relaxed_in": "r²SCAN+rVV10", "starting_structure": "a measured one from the Crystallography Open Database"}, "values": {"band_gap_eV": 1.39, "gap_type": "direct", "valence_top_at": "Γ", "conduction_bottom_at": "Γ", "least_direct_gap_eV": 1.39, "band_gap_with_spin_orbit_eV": 1.2}, "ground_state": {"method": "r²SCAN+rVV10", "program": "dft", "energy_above_hull_meV_per_atom": 0, "band_gap_eV": 1.11, "band_gap_with_spin_orbit_eV": 0.92, "magnetic_order": "antiferromagnetic", "kind_of_order_is_decided_in_this_method": false}, "notes_on_the_results": {"notes": ["The gap with spin–orbit coupling is HSE06's, less the 0.19 eV that the coupling takes from the gap in r²SCAN+rVV10 on this structure.", "The remaining notes are on the crystal's structure and ground state.", "The magnetic order is undecided, since the lowest states are too close to rank with confidence.", "The gap depends on the order: in r²SCAN+rVV10 and on the same k-points, another state, with a net moment of 3.5 μB per formula unit, has a gap that is 0.06 eV narrower.", "The ground state's band edges weren't searched for again with spin–orbit coupling, so its gap with that may be too wide."]}, "run_times": {"this_property": ["HSE06 single point with band energies (28 atoms, 6 k-points, bands at 5 k-points, spin-polarised): 3.0 min on 32 vCPUs (AMD EPYC).", "PBEsol+U single point (28 atoms, 4 k-points, spin-polarised): 39 s on 4 vCPUs (AMD EPYC).", "HSE06 single point (28 atoms, 6 k-points, spin-polarised): 76 s on 32 vCPUs (AMD EPYC).", "Together these used 2.3 vCPU-hours."]}}